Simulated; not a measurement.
{"formula": "HgCd2Se3", "space_group": "Cc", "property": "quasiparticle band gap", "method": {"name": "G₀W₀ from r²SCAN, without phonons or spin–orbit coupling, but for the values that name the coupling", "program": "dft", "known_error": "In our tests on 16 semiconductors with heavy atoms, none an oxide, G₀W₀ from r²SCAN missed the measured band gap by 0.2 eV on average without spin–orbit coupling, and by 0.13 with it."}, "notes": ["For the gap with spin–orbit coupling, each band edge is moved as the coupling moves it in r²SCAN.", "The DFT code gives the quasiparticle levels, and our own scripts extrapolate them in plane waves and k-points and interpolate them onto a denser mesh of k-points."], "structure": {"cell": {"a": 7.488, "b": 12.97, "c": 7.495, "beta": 109.52}, "sites": [["Hg", "4a", 0, 0.0839, 0], ["Cd", "4a", 0.0005, 0.25, 0.5007], ["Cd", "4a", 0.4986, 0.083, 0.5007], ["Se", "4a", 0.3732, 0.4159, 0.1234], ["Se", "4a", 0.3744, 0.2486, 0.627], ["Se", "4a", 0.3773, 0.0836, 0.127]], "relaxed_in": "r²SCAN+rVV10", "starting_structure": "a calculated one from the Alexandria database"}, "values": {"band_gap_eV": 0.89, "gap_type": "direct", "valence_top_at": "Γ", "conduction_bottom_at": "Γ", "least_direct_gap_eV": 0.89, "numerical_error_eV": 0.07, "quasiparticle_weight_at_valence_top": 0.71, "quasiparticle_weight_at_conduction_bottom": 0.74, "gap_between_the_same_states_in_r²SCAN_eV": 0.48, "gap_between_the_same_states_with_bare_exchange_eV": 5.9, "band_gap_with_spin_orbit_eV": 0.78, "least_direct_gap_with_spin_orbit_eV": 0.78}, "ground_state": {"method": "r²SCAN+rVV10", "program": "dft", "energy_above_hull_meV_per_atom": 12, "band_gap_eV": 0.43, "band_gap_with_spin_orbit_eV": 0.33, "magnetic_order": "none"}, "notes_on_the_results": {"notes": ["G₀W₀ starts from r²SCAN without rVV10, whose gap on this structure is 0.48 eV.", "On 24 k-points, with the screening and the empty bands cut off at 100 eV, G₀W₀'s gap is an unconverged 0.73 eV. Extrapolating the mesh, from 8 and 24 points, changes that by +0.06 eV. Extrapolating the basis, by runs with harder PAW files and cutoffs of up to 260 eV on a coarser mesh, and by a remainder that is fitted to higher cutoffs in small cells, changes it by +0.10 eV. The numerical error is about ±0.07 eV, mostly from the k-mesh.", "With the coupling, r²SCAN's least direct gap is 0.37 eV. Its bands are taken not to be inverted, since the states on the gap's two sides don't exchange their weights on the elements."]}, "run_times": {"this_property": ["G₀W₀@r²SCAN quasiparticle energies with their ground state, 3 runs (12 atoms): from 22 s (4 k-points, 887 bands, 100 eV screening cutoff) to 40 s (2×2×2 k-mesh, 887 bands, 100 eV screening cutoff) on 4 vCPUs (AMD EPYC), summing to 99 s.", "G₀W₀@r²SCAN quasiparticle energies with their ground state, 2 runs (12 atoms): 25 s (4 k-points, 1,759 bands, 165 eV screening cutoff) and 84 s (24 k-points, 887 bands, 100 eV screening cutoff) on 16 vCPUs.", "G₀W₀@r²SCAN quasiparticle energies with their ground state (12 atoms, 4 k-points, 3,374 bands, 260 eV screening cutoff): 49 s on 60 vCPUs (Intel Xeon).", "r²SCAN+rVV10 single point with band energies (12 atoms, 84 k-points, bands at 6 k-points): 14 s on 16 vCPUs (AMD EPYC).", "r²SCAN single point, 2 runs (12 atoms): 16 s (3×3×3 k-mesh) and 46 s (5×5×5 k-mesh) on 4 vCPUs (AMD EPYC).", "r²SCAN single point with band energies (12 atoms, 84 k-points, bands at 136 k-points): 34 s on 16 vCPUs (AMD EPYC).", "r²SCAN single point with band energies (12 atoms, 84 k-points, bands at 5 k-points): 34 s on 4 vCPUs (AMD EPYC).", "r²SCAN+SOC single point with band energies, 2 runs (12 atoms, 60 k-points): 48 s (bands at 9 k-points) and 77 s (with a search for the band edges over many further k-points) on 16 vCPUs.", "r²SCAN single point with band energies (12 atoms, 60 k-points, bands at 9 k-points): 26 s on 4 vCPUs (AMD EPYC).", "Together these used 2.3 vCPU-hours."]}}